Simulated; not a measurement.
{"property": "how strain changes a hop's barrier", "host": "quartz-type GeO2", "formula": "GeO2", "defect": "an interstitial C", "symbol": "C_i", "method": "Plane-wave PAW DFT, in a supercell of 126 sites with one k-point away from Γ, Gaussian smearing of 0.01 eV and no symmetry, at 0 K and without vibrations, dispersion or spin–orbit coupling. The starts are the lowest form and the highest saddle of the lowest path for long-range travel that a search with elastic bands had found in r²SCAN, without strain and with an older build. r²SCAN relaxed the atoms to 0.005 eV/Å without strain, and to 0.01 at each strain of the series. The saddle, to twice those forces, came from a minimum-mode search that tested its curvature and order once but not its ends, and was mostly followed by relaxations across that mode and our own Newton steps along it. HSE06 and PBEsol each moved the atoms again, without strain. Each method has its own lattice and elastic constants, and its cutoff's middle is 570 eV in r²SCAN, 510 eV in HSE06 and 510 eV in PBEsol. Each relaxed cell was searched for lower electronic states. A strained one starts from the unstrained structure and magnetic order, so another form may come lower under strain. Dipoles come from the stress less the perfect supercell's, averaged over the defect's own symmetry.", "known_error": "This kind missed its check against measurements. The main methods missed five measured migration volumes, all small, by 93% of their mean size on average. Only one was in a host with a gap, germanium, where r²SCAN has the right sign but over twice the size. No saddle's anisotropy was checked. A migration volume can depend on the supercell's size, mostly in oxides and Ge. In r²SCAN a larger supercell changed 13 of 77 migration volumes by over 10% and 0.5 Å³, with a median of 19% among those. Ten of them were among the 32 in oxides, and two among the five in Ge.", "definitions": "Strain and stress are positive in tension. The conventional cell's a lies along x and its b in the plane of x and y, and tensors are listed as xx, yy, zz, yz, xz and xy. The elastic dipole is minus the formation energy's slope in the strain, with the atoms' chemical potentials fixed. The relaxation volume is that energy's slope in the pressure, where 1 Å³ is 6.24 meV/GPa. It's the crystal's change of volume at a fixed number of sites. An atom's listed neighbours are only its nearest, and may leave out bonds that are over about a tenth longer. The barrier is the saddle's energy over the lowest form's, which needn't lie beside it, and leaves out the defect's formation. The migration dipole is the saddle's less the mean over the lowest form's orientations, and a positive migration volume means that pressure raises the barrier. Under biaxial strain the crystal is a film on the named plane with a free face, and under uniaxial stress a bar along the named direction with free sides, both by linear elasticity. Slopes are for the printed orientation under each equivalent plane or direction. The series takes at each sign the one that lowers the energy most, as if the defect could turn, and does so for the form and the saddle separately, so it gives the easiest copy of this hop, which needn't be enough for long-range travel. The barrier's slopes hold only while a strain splits the lowest form's orientations by less than kT.", "notes": ["Another saddle on the path lay within 0.15 eV of this one, and could become the highest under strain.", "This charge needn't be the stable one at a given Fermi level.", "The series changes the barrier by more than the margin at which the search met another path's top. No such rival was strained, so at the larger strains this needn't be the barrier to travel.", "Without strain, one such path runs only along one line, or any equivalent one, and the search found none as low that spreads further."], "host_crystal": {"space_group": "P3_121", "a_b_c_Å": {"r²SCAN": [4.987, 4.987, 5.675], "HSE06": [5.066, 5.066, 5.698], "PBEsol": [4.989, 4.989, 5.691]}, "volume_per_atom_Å3": {"r²SCAN": 13.58, "HSE06": 14.07, "PBEsol": 13.63}, "bulk_modulus_GPa": {"r²SCAN": 40, "HSE06": 37, "PBEsol": 36}, "elastic_constants_in_r²SCAN_GPa": {"C11": 62, "C12": 24, "C13": 25, "C33": 111, "C44": 34, "C66": 19}, "band_gap_eV": {"r²SCAN": 4.22, "HSE06": 5.51, "PBEsol": 3.38}, "gap_under_pressure_meV_per_GPa": {"r²SCAN": 41.7, "HSE06": 56.0, "PBEsol": 31.1}}, "lowest_form": {"charge": 0, "net_spin_μB": 0, "structure_in_r²SCAN": {"point_group_within_0.1_Å": "1", "in_words": "One C has 1 O at 1.20 Å, and lies 0.22 Å from a site of O, which in the perfect crystal has 2 neighbours at a mean 1.75 Å. One O lies between the sites, with 1 C at 1.20 Å.", "nearest_atoms_Å": ["O 0.23 0.54 0.14", "C -0.23 -0.54 -0.14"]}, "Bader_charges_and_volumes_in_r²SCAN": "C +0.42 e and 10.6 Å³; O -1.14 e and 14.0 Å³; the perfect host's Ge +2.56 e and 7.6 Å³; the perfect host's O -1.28 e and 16.6 Å³", "elastic_dipole_eV": {"r²SCAN": [6.5, 2.6, 4.6, 2.0, -1.8, 1.1], "HSE06": [6.3, 2.3, 4.3, 1.8, -1.9, 1.1], "PBEsol": [6.1, 2.4, 4.3, 1.9, -1.6, 1.0]}, "relaxation_volume_Å3": {"r²SCAN": 18.4, "HSE06": 18.5, "PBEsol": 18.8}}, "saddle": {"charge": 0, "net_spin_μB": 0, "structure_in_r²SCAN": {"point_group_within_0.1_Å": "1", "in_words": "One C lies between the sites, with 2 O at 1.21 to 1.35 Å. One Ge lies between the sites, with 2 O at 1.79 to 1.80 Å. One O lies between the sites, with 1 C at 1.21 Å. A site of Ge, which in the perfect crystal has 4 neighbours at a mean 1.75 Å, is empty, with 1 O at 2.31 Å from its middle. A site of O, which in the perfect crystal has 2 neighbours at a mean 1.75 Å, is empty, with 1 Ge at 1.59 Å from its middle. A site of O, which in the perfect crystal has 2 neighbours at a mean 1.75 Å, is empty, with 1 Ge at 1.79 Å from its middle. In all, the count of empty sites is 4, and that of guests and atoms off their own sites 5. The host's other largest moves are O by 0.75 Å, O by 0.58 Å, O by 0.52 Å and Ge by 0.42 Å.", "nearest_atoms_Å": ["O 1.50 -0.32 -0.76", "O 1.31 -1.08 1.36", "C 1.31 -0.17 0.57", "O -2.24 1.12 -0.71", "Ge -1.23 -0.20 -0.04", "Ge 1.38 1.61 1.57", "Ge -1.55 2.22 -1.91", "O -2.12 -1.48 0.84", "O 0.41 -2.25 -2.99", "O 0.40 2.02 2.99"]}, "Bader_charges_and_volumes_in_r²SCAN": "C +1.35 e and 6.2 Å³; Ge +1.37 e and 17.9 Å³; O -1.24 e and 13.4 Å³", "elastic_dipole_eV": {"r²SCAN": [9.4, 7.1, -4.2, -7.9, 0.8, 1.0], "HSE06": [8.7, 4.7, -5.2, -8.7, 0.9, 1.0], "PBEsol": [7.8, 6.3, -4.3, -7.4, 0.4, 0.9]}, "relaxation_volume_Å3": {"r²SCAN": 24.7, "HSE06": 18.8, "PBEsol": 22.9}}, "hop": {"largest_moves_between_its_ends": "O by (1.8, -0.9, -0.9) Å, Ge by (-0.6, 1.2, 1.6) Å and C by (0.9, -0.5, -0.9) Å", "barrier_eV": {"r²SCAN": 2.82, "HSE06": 2.83, "PBEsol": 2.31}, "migration_dipole_eV": {"r²SCAN": [4.8, 2.5, -8.7, -7.9, 0.8, 1.0], "HSE06": [4.4, 0.4, -9.5, -8.7, 0.9, 1.0], "PBEsol": [3.6, 2.1, -8.6, -7.4, 0.4, 0.9]}, "migration_volume_Å3": {"r²SCAN": 6.2, "HSE06": 0.3, "PBEsol": 4.1}, "slopes_of_the_barrier": {"meV_per_%_of_biaxial_strain": {"(0 0 1)": {"r²SCAN": -113, "HSE06": -90, "PBEsol": -95}}, "meV_per_%_of_strain_under_uniaxial_stress": {"[1 0 0]": {"r²SCAN": -53, "HSE06": -50, "PBEsol": -41}, "[1 1 0]": {"r²SCAN": -43, "HSE06": -37, "PBEsol": -38}, "[0 1 0]": {"r²SCAN": -19, "HSE06": -14, "PBEsol": -16}}}, "classical_rates_with_an_assumed_prefactor_of_1e13_per_s": {"at_400_°C": {"log10_of_hops_per_s": {"r²SCAN": -8.1, "HSE06": -8.2, "PBEsol": -4.3}, "factor_at_1_GPa_of_pressure": {"r²SCAN": 0.51, "HSE06": 0.97, "PBEsol": 0.64}, "range_of_the_methods_in_decades": 3.9}}}, "agreement_of_the_methods": "Each of the defect's volumes and slopes has 3 methods. Of the 7 that aren't close to zero, they agree on every sign, and their range is a median 22% of the largest size.", "series_in_r²SCAN": {"hydrostatic_pressure": {"volume_change_%": [-1.5, 0.0, 1.5], "pressure_GPa": [0.62, 0.0, -0.58], "lowest_form": {"change_in_formation_energy_meV": [70, 0, -68], "mean_distance_from_C_to_its_1_nearest_O_Å": [1.201, 1.201, 1.2]}, "saddle": {"change_in_formation_energy_meV": [96, 0, -89], "mean_distance_from_C_to_its_2_nearest_O_Å": [1.28, 1.278, 1.277]}, "barrier_eV": [2.845, 2.819, 2.798]}, "biaxial_strain_on_(0 0 1)": {"strain_%": [-2.0, -1.0, 0.0, 1.0, 2.0], "stress_GPa": [-1.6, -0.77, 0.0, 0.72, 1.4], "volume_change_per_unit_strain": 1.54, "lowest_form": {"change_in_formation_energy_meV": [148, 73, 0, -70, -137], "mean_distance_from_C_to_its_1_nearest_O_Å": [1.201, 1.201, 1.201, 1.2, 1.2]}, "saddle": {"change_in_formation_energy_meV": [383, 188, 0, -179, -349], "mean_distance_from_C_to_its_2_nearest_O_Å": [1.285, 1.281, 1.278, 1.276, 1.275]}, "barrier_eV": [3.054, 2.935, 2.819, 2.71, 2.607]}, "uniaxial_stress_along_[1 0 0]_unless_another_is_named": {"strain_%": [-1.0, 0.0, 1.0], "stress_GPa": [-0.51, 0.0, 0.51], "volume_change_per_unit_strain": 0.52, "lowest_form": {"direction": ["[0 1 0]", null, "[1 0 0]"], "change_in_formation_energy_meV": [-2, 0, -50], "mean_distance_from_C_to_its_1_nearest_O_Å": [1.201, 1.201, 1.2]}, "saddle": {"direction": ["[0 1 0]", null, "[1 0 0]"], "change_in_formation_energy_meV": [45, 0, -76], "mean_distance_from_C_to_its_2_nearest_O_Å": [1.278, 1.278, 1.277]}, "barrier_eV": [2.866, 2.819, 2.794]}}, "run_times": ["r²SCAN relaxation and search for lower states of the perfect supercell, in the DFT code (126 atoms): 163 s on 8 vCPUs (AMD EPYC).", "r²SCAN relaxation and search for lower states, in the DFT code (127 atoms): 182 s on 8 vCPUs (AMD EPYC).", "r²SCAN relaxations and searches for lower states under strain of the perfect supercell, in the DFT code, 4 runs (126 atoms): 282 to 510 s each on 8 vCPUs (AMD EPYC).", "r²SCAN relaxations and searches for lower states under strain, in the DFT code (127 atoms): 880 s on 8 vCPUs (AMD EPYC).", "r²SCAN saddle search and search for lower states, in the DFT code (127 atoms): 1,183 s on 8 vCPUs (Intel Xeon).", "r²SCAN saddle searches and searches for lower states under strain, in the DFT code (127 atoms): 2,680 s on 8 vCPUs (Intel Xeon).", "HSE06 relaxation and search for lower states of the perfect supercell, in the DFT code (126 atoms): 28 s on one H200.", "HSE06 relaxation and search for lower states, in the DFT code (127 atoms): 27 s on one H100.", "HSE06 saddle search and search for lower states, in the DFT code (127 atoms): 86 s on one H100.", "PBEsol relaxation and search for lower states of the perfect supercell, in the DFT code (126 atoms): 83 s on 8 vCPUs (AMD EPYC).", "PBEsol relaxation and search for lower states, in the DFT code (127 atoms): 65 s on 8 vCPUs (AMD EPYC).", "PBEsol saddle search and search for lower states, in the DFT code (127 atoms): 540 s on 8 vCPUs (Intel Xeon)."]}